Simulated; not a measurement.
{"series": "Loss of a proton from W(VI) with n × catecholate, at a net charge of 0", "what_changes": "the number of ligands, n", "about": "These values are gathered from the members' own records, and the series may have further members that aren't given here. A pair of members is compared in the methods that have both. The methods disagree on it if two put it in opposite orders, each by more than any stated margin, and it's otherwise too close to tell if one is within that margin. Signs are counted likewise. A percentage is null where the mean size is within the margin. Agreement between methods doesn't show that they're right.", "quantities": [{"quantity": "pKa, with 12 outer waters", "methods_and_checks": ["Single points in def2-TZVPD and SMD water, with any CCSD(T) in a local approximation (DLPNO) and near its basis limit, on B3LYP-D4's structures and vibrations of the lowest forms that a learned potential proposed, at 25 °C. Any CCSD(T) has ωB97M-V's outer waters. All methods share their arrangements, which scatter by about 6 kJ/mol a solute, so small differences between members may be chance. Against 183 pKa values of complexes and oxoacids that were measured, or follow from measured constants, ωB97M-V's values with 12 outer waters were 1.6 powers of ten off on average (26% of their mean size), with a mean error of −0.3. The other methods' average misses were: PBE0-D3(BJ) 2.2, r²SCAN-D4 2.6, CCSD(T) 2.1 (on 81). Between like-charged cases that differ only in the ion or the ligand, the 1548 changes were off by 55% of their measured mean size, and 90% of the 1221 of a power of ten or more had the right sign. Within one oxidation state, the 563 changes were off by 80% of their measured mean size, and 85% of the 362 of a power of ten or more had the right sign. The check of ωB97M-V, whose marks were 2 powers of ten, 50% and 85%, was missed. ", {"for": ["n = 1"], "about": "The local approximation can err more for a metal's oxo ions than for other species. On seven such reactions it was within 0.04 eV of canonical CCSD(T) for four, and off by 1.0, 2.2 and 2.3 powers of ten for the rest, the last being for HMnO₄'s pKa with no outer waters, which it puts at −2.0 against the canonical −4.3 (about 50% off)."}], "members": [{"member": "n = 1", "note": "[WO(C₆H₄O₂)(OH)₂(H₂O)] ⇌ [WO₂(C₆H₄O₂)(OH)(H₂O)]⁻ + H⁺.", "ωB97M-V": 1.1, "PBE0-D3(BJ)": 1.0, "r²SCAN-D4": 0.3, "CCSD(T)": -0.3}, {"member": "n = 2", "note": "[WO(C₆H₄O₂)(C₆H₅O₂)(OH)] ⇌ [WO(C₆H₄O₂)₂(OH)]⁻ + H⁺.", "ωB97M-V": 3.2, "PBE0-D3(BJ)": 2.1, "r²SCAN-D4": 1.0}], "agreement": {"margin": 0.5, "all methods": {"on_each_member's_sign": {"agree": 1, "disagree": 0, "too_close_to_tell": 1}, "on_each_pair's_order": {"agree": 1, "disagree": 0}}, "PBE0-D3(BJ) against ωB97M-V": {"on_each_member's_sign": {"agree": 2, "disagree": 0}, "on_each_pair's_order": {"agree": 1, "disagree": 0}, "mean_difference": -0.6, "mean_absolute_difference_as_percent_of_the_mean_size": 27.9, "mean_absolute_difference_in_changes_between_members_as_percent_of_their_mean_size": 47.6}, "r²SCAN-D4 against ωB97M-V": {"on_each_member's_sign": {"agree": 1, "disagree": 0, "too_close_to_tell": 1}, "on_each_pair's_order": {"agree": 1, "disagree": 0}, "mean_difference": -1.5, "mean_absolute_difference_as_percent_of_the_mean_size": 69.8, "mean_absolute_difference_in_changes_between_members_as_percent_of_their_mean_size": 66.7}}}, {"quantity": "pKa, with no outer waters", "methods_and_checks": ["Single points in def2-TZVPD and SMD water, with any CCSD(T) in a local approximation (DLPNO) and near its basis limit, on B3LYP-D4's structures and vibrations of the lowest forms that a learned potential proposed, at 25 °C. Each species' form was chosen by ωB97M-V, allowing for outer waters, and so needn't be its lowest without them, or in another method. Against 184 pKa values of complexes and oxoacids that were measured, or follow from measured constants, ωB97M-V's values with no outer waters were 3.7 powers of ten off on average (61% of their mean size), with a mean error of −1.6. The other methods' average misses were: PBE0-D3(BJ) 3.7, r²SCAN-D4 3.6, LC-ωPBE-D3(BJ) 3.8, CCSD(T) 4.3 (on 98). Between like-charged cases that differ only in the ion or the ligand, the 1583 changes were off by 91% of their measured mean size, and 87% of the 1256 of a power of ten or more had the right sign. Within one oxidation state, the 564 changes were off by 118% of their measured mean size, and 85% of the 363 of a power of ten or more had the right sign. The check of ωB97M-V, whose marks were 2 powers of ten, 50% and 85%, was missed. ", {"for": ["n = 1"], "about": "The local approximation can err more for a metal's oxo ions than for other species. On seven such reactions it was within 0.04 eV of canonical CCSD(T) for four, and off by 1.0, 2.2 and 2.3 powers of ten for the rest, the last being for HMnO₄'s pKa with no outer waters, which it puts at −2.0 against the canonical −4.3 (about 50% off)."}], "members": [{"member": "n = 1", "note": "[WO(C₆H₄O₂)(OH)₂(H₂O)] ⇌ [WO₂(C₆H₄O₂)(OH)(H₂O)]⁻ + H⁺.", "ωB97M-V": -1.3, "PBE0-D3(BJ)": 1.6, "r²SCAN-D4": 0.9, "LC-ωPBE-D3(BJ)": 1.5, "CCSD(T)": -1.1}, {"member": "n = 2", "note": "[WO(C₆H₄O₂)(C₆H₅O₂)(OH)] ⇌ [WO(C₆H₄O₂)₂(OH)]⁻ + H⁺.", "ωB97M-V": -2.3, "PBE0-D3(BJ)": 0.1, "r²SCAN-D4": -2.2, "LC-ωPBE-D3(BJ)": 1.2}], "agreement": {"margin": 0.5, "all methods": {"on_each_member's_sign": {"agree": 0, "disagree": 2}, "on_each_pair's_order": {"agree": 0, "disagree": 0, "too_close_to_tell": 1}}, "PBE0-D3(BJ) against ωB97M-V": {"on_each_member's_sign": {"agree": 0, "disagree": 1, "too_close_to_tell": 1}, "on_each_pair's_order": {"agree": 1, "disagree": 0}, "mean_difference": 2.65, "mean_absolute_difference_as_percent_of_the_mean_size": 147.2, "mean_absolute_difference_in_changes_between_members_as_percent_of_their_mean_size": 50.0}, "r²SCAN-D4 against ωB97M-V": {"on_each_member's_sign": {"agree": 1, "disagree": 1}, "on_each_pair's_order": {"agree": 1, "disagree": 0}, "mean_difference": 1.15, "mean_absolute_difference_as_percent_of_the_mean_size": 63.9, "mean_absolute_difference_in_changes_between_members_as_percent_of_their_mean_size": 210.0}, "LC-ωPBE-D3(BJ) against ωB97M-V": {"on_each_member's_sign": {"agree": 0, "disagree": 2}, "on_each_pair's_order": {"agree": 0, "disagree": 0, "too_close_to_tell": 1}, "mean_difference": 3.15, "mean_absolute_difference_as_percent_of_the_mean_size": 175.0, "mean_absolute_difference_in_changes_between_members_as_percent_of_their_mean_size": 70.0}}}]}